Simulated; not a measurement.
{"molecule": "P(NMe2)", "what": "The cross section and rate for the ionisation of (dimethylamido)phosphorus by electrons, with its polarisability, in the gas", "formula": "C2H6NP", "ligands": {"NMe2": "dimethylamido"}, "about": "Each species is calculated as one molecule in vacuum, in its lowest form found. Molecules are chosen to fill series, and some have never been made.", "series": ["The ions of M(NMe2), in the gas", "The ions of PX, in the gas", "The ions of PHₙ(NMe2), in the gas", "The ions of P(NMe2)ₙ, in the gas"], "method": {"structure": "The lowest form found of the neutral, a singlet, from starts that the learned potential OrbMol-v2 proposed. It was relaxed in ωB97X-D3(BJ), in PySCF.", "cross_section": "The binary-encounter-Bethe (BEB) model of Kim and Rudd (Phys. Rev. A 50, 3954), a formula with no fitted constant, on the binding and kinetic energies of Hartree–Fock orbitals from PySCF 2.15.1. Those are in def2-TZVP. The level with the largest share (88%) of the orbital that ωB97X-D3(BJ)'s ion lacks is moved to ωB97M-V's vertical ionisation energy, as is any that lies above that, and the others keep Hartree–Fock's energies, which are often too deep. The rates depend strongly on those levels, so they're rougher than the peak. It's the total over all the ions that a collision gives, but leaves out excitation followed by autoionisation. Orbitals of like energies are listed together. Atoms beyond Ne have that basis uncontracted, and SBKJC core potentials, after Huo and Kim (Chem. Phys. Lett. 319, 576). Ionisation from those cores is left out.", "on_G₀W₀'s_levels": "The same sum, on ωB97X-D3(BJ)'s orbitals in that basis, with their binding energies from PySCF's G₀W₀ (density-fitted, by analytic continuation), and with no level moved. Each estimates a band of the photoelectron spectrum, without spin–orbit coupling, though beyond about 20 eV a real band often breaks up into satellites. Levels that DFT puts deeper than 40 eV only keep DFT's energies, and are marked so. A level's make-up is Löwdin's, in the free atoms' orbitals. Each spin has levels of its own, which only roughly stand for the ion's multiplets.", "dipole_and_polarisability": "ωB97M-V without its VV10 term, in PySCF, with all electrons in x2c-TZVPPall and diffuse functions. The polarisability is the electronic part alone, from the dipole in small static fields."}, "checks_against_measurements": ["On 13 measured peak cross sections of main-group molecules (etchants, CO2 and halides of Si, Ga, Ge and Sn), BEB on Hartree–Fock's levels is off by a mean of 1.54 Å² (20.6%), and it misses the limits that were set beforehand (20% in values, 50% in their differences, and 85% of those with the right sign). Its mean signed error is -9.8%, and its largest is 3.71 Å². Its differences between related molecules are 38% off, and 10 of the 11 that are clearly not zero have the right sign. On those 13, BEB on G₀W₀'s levels is off by 22.7%, and misses the limits too. On 7 more (alcohols, oxides of nitrogen and C2H2), which are too few to judge, the two are off by 12.5% and 20.6%, or 16.1% and 19.5% with a rough value for SiMe4.", "The rates, and the cross sections away from the peak, aren't checked.", "On 240 measured photoelectron bands up to 20 eV, of 50 small closed-shell molecules with no metal (matched in order), G₀W₀ is off by a mean of 0.24 eV (1.6%) and at most 1.0 eV, which passes the limit of 3% that was set beforehand. On 58 measured first bands of closed shells, many with heavy atoms, G₀W₀ is off by a mean of 0.15 eV (1.3%) and at most 0.5 eV, which passes the limit of 3% that was set beforehand. Radicals' aren't checked.", "On 16 measured polarisabilities (of hydrides, halides, three metallocenes and OsO4), ωB97M-V is off by a mean of 0.31 Å³ (3.6%), which passes the limit of 6% that was set beforehand, as do its trends. It had no case like this one, so this counts as unchecked."], "doubts": ["Some of these results are doubtful; see the notes after them."], "vertical_ionisation_energy_eV": {"ωB97M-V": 6.95, "PBE0-D3(BJ)": 6.92, "r²SCAN-D4": 6.85, "B2GP-PLYP-D3(BJ)": 6.85, "CCSD(T)": 6.88}, "Hartree–Fock_orbitals_[binding_eV,kinetic_eV,electrons]": [[8.0, 23.0, 2, "moved to the ionisation energy"], [11.3, 32.9, 2], [13.0, 29.1, 2], [14.4, 33.9, 2], [15.2, 27.8, 2], [16.0, 23.8, 2], [17.0, 33.5, 2], [17.4, 26.8, 2], [19.8, 29.9, 2], [24.7, 33.6, 2], [26.4, 37.1, 2], [33.4, 46.2, 2], [306.4, 435.9, 4], [423.9, 601.8, 2]], "BEB_cross_section_Å²": {"8 eV": 0.41, "10 eV": 1.17, "12 eV": 1.87, "15 eV": 3.03, "20 eV": 5.36, "30 eV": 8.79, "50 eV": 11.4, "70 eV": 11.8, "100 eV": 11.2, "200 eV": 8.65, "500 eV": 4.97, "1000 eV": 2.99}, "its_peak": {"eV": 67, "Å²": 11.8}, "BEB_rate_coefficient_for_Maxwellian_electrons_m³_per_s": {"kT = 2 eV": {"value": 1.2e-15, "with_the_methods'_highest_and_lowest_ionisation_energies": [1.2e-15, 1.3e-15]}, "kT = 3 eV": {"value": 5.7e-15, "with_the_methods'_highest_and_lowest_ionisation_energies": [5.7e-15, 6e-15]}, "kT = 5 eV": {"value": 2.4e-14, "with_the_methods'_highest_and_lowest_ionisation_energies": [2.4e-14, 2.5e-14]}, "kT = 10 eV": {"value": 9.7e-14, "with_the_methods'_highest_and_lowest_ionisation_energies": [9.7e-14, 9.9e-14]}}, "on_G₀W₀'s_levels": {"G₀W₀_levels_[binding_eV,kinetic_eV,electrons,make-up]": [[7.3, 19.6, 2, "90% P 3p"], [10.5, 34.9, 2, "52% N 2p, 22% P 3p"], [12.3, 30.1, 2, "28% P 3p, 26% P 3s"], [13.8, 33.9, 2, "54% C 2p, 33% H 1s"], [14.5, 28.4, 2, "59% C 2p, 38% H 1s"], [15.1, 24.2, 2, "45% C 2p, 25% H 1s"], [16.0, 35.3, 2, "44% C 2p, 31% N 2p"], [16.3, 27.0, 2, "49% C 2p, 23% H 1s"], [18.2, 31.3, 2, "25% C 2p, 23% N 2p"], [22.0, 33.8, 2, "24% N 2p, 23% C 2s"], [23.6, 38.5, 2, "47% C 2s, 30% H 1s"], [28.7, 47.3, 2, "48% N 2s, 20% C 2s"], [280.5, 435.5, 4, "99% C 1s", "DFT's"], [393.4, 601.4, 2, "100% N 1s", "DFT's"]], "BEB_cross_section_Å²": {"8 eV": 0.263, "10 eV": 1.02, "12 eV": 1.81, "15 eV": 3.16, "20 eV": 5.86, "30 eV": 9.59, "50 eV": 12.3, "70 eV": 12.6, "100 eV": 12.0, "200 eV": 9.2, "500 eV": 5.26, "1000 eV": 3.16}, "its_peak": {"eV": 66, "Å²": 12.6}, "BEB_rate_coefficient_for_Maxwellian_electrons_m³_per_s": {"kT = 2 eV": 1.1e-15, "kT = 3 eV": 5.5e-15, "kT = 5 eV": 2.5e-14, "kT = 10 eV": 1e-13}, "agreement": "Its first level, at 7.30 eV, is 5% above ωB97M-V's vertical ionisation energy. Its peak is 7% above that on Hartree–Fock's levels, and its rate at kT = 3 eV is 3% below theirs."}, "in_ωB97M-V": {"dipole_moment_D": 3.01, "mean_polarisability_Å³": 10.1}, "atoms_in_ωB97X-D3(BJ)_Å": "P 0.000 0.000 0.000; C 0.668 2.647 -0.176; N 1.060 1.240 -0.183; C 2.497 1.055 -0.371; H -0.408 2.718 -0.033; H 0.942 3.121 -1.125; H 1.180 3.179 0.634; H 3.051 1.550 0.434; H 2.813 1.492 -1.325; H 2.724 -0.009 -0.367", "notes_on_the_results": {"doubts": ["In the reference determinant of CCSD(T), P(NMe2) is a mixture of spins (⟨S²⟩ is 0.63, against 0.00 for a pure singlet), which makes CCSD(T) less sure."]}, "run_times": ["ωB97X-D3(BJ) relaxations of a neutral species, with its vibrations, and its single points in four functionals and with spin–orbit coupling, and its ions at that structure, its Hartree–Fock orbitals and its dipole in small fields, in PySCF (10 atoms): 760 s on 4 vCPUs (AMD EPYC).", "ωB97X-D3(BJ) single points of a neutral and its cation, with the neutral's Hartree–Fock orbitals and G0W0 levels, in PySCF (10 atoms): 75 s on 4 vCPUs (AMD EPYC)."]}